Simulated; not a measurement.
{"formula": "ThRuH6", "space_group": "R-3m", "property": "effective masses", "method": {"name": "r²SCAN without spin–orbit coupling or phonons, as the bare bands' conductivity masses, averaged over each edge's carriers at 300 K", "program": "The DFT code and BoltzTraP2 26.3.1"}, "notes": ["A carrier's mass is the harmonic mean over directions.", "The distance to the next band is the least at one k-point, among the states within 0.1 eV of the edge.", "In reality an actinide's 5f bands are much changed by spin–orbit coupling and by correlation, which are left out, so the figures for any edge that is made of them are only a rough guide.", "Coordinates of k are in the reciprocal axes of the conventional cell.", "The remaining notes are on the crystal's structure and ground state.", "The gap in r²SCAN is typically 20 to 30% too narrow, by our tests."], "caution": "Some of these results are doubtful; see the notes after them.", "structure": {"cell": {"a": 4.522, "c": 11.569}, "sites": [["Th", "3a", 0, 0, 0], ["Ru", "3b", 0, 0, 0.5], ["H", "18h", 0.1544, 0.8456, 0.2453]], "relaxed_in": "r²SCAN", "starting_structure": "a calculated one from the Alexandria database"}, "values": {"electron_mass_mₑ": 0.81, "electron_masses_by_direction_mₑ": {"in the ab plane": 0.82, "along c": 0.8}, "electron_density_of_states_mass_mₑ": 2.7, "effective_density_of_conduction_states_at_300_K_per_cm3": 1.1e+20, "conduction_bottom_at": "near k = (0, 0.28, 0.12)", "distance_to_the_next_conduction_band_eV": 0.99, "hole_mass_mₑ": 3.3, "hole_masses_by_direction_mₑ": {"in the ab plane": 2.8, "along c": 5.2}, "hole_density_of_states_mass_mₑ": 17, "effective_density_of_valence_states_at_300_K_per_cm3": 1.7e+21, "valence_top_at": "near k = (0.04, 0.3, 1.3)", "distance_to_the_next_valence_band_eV": 0.27}, "ground_state": {"method": "r²SCAN", "program": "dft", "energy_above_hull_meV_per_atom": 0, "magnetic_order": "none"}, "notes_on_the_results": {"notes": ["HSE06 puts the valence top at Γ, so the holes' masses may differ from these."], "on_the_method": {"known_error": "We have no test on bands as narrow as its holes', whose masses depend strongly on the functional, and whose real carriers often hop as small polarons."}}, "run_times": {"this_property": ["r²SCAN single point with band energies, 6 runs (8 atoms, 5×5×5 k-mesh): from 3 s (bands at 2 k-points) to 6 s (bands at 253 k-points) on 4 vCPUs (AMD EPYC), summing to 28 s.", "BoltzTraP2, band interpolation and Boltzmann transport (8 atoms, 4 bands, 586 irreducible k-points): 10 s on 4 vCPUs (Intel Xeon).", "Together these used 2.5 vCPU-minutes."]}}